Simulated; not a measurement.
{"formula": "CrRh5Zn4", "space_group": "P4/mmm", "property": "Bader charges", "method": {"name": "r²SCAN, with Bader's analysis of the density", "program": "our DFT code", "known_error": "In our tests on over 100 crystals, our DFT code's and VASP's mean charges of an element differed by 0.01 e in the median, and by about 0.3 e at most, in perchlorates, where our DFT code's match a calculation with all the electrons."}, "notes": ["Sites are numbered by element in the order of the structure's list, and are given only where an element's atoms differ by 0.05 e or more.", "A Bader charge is not an oxidation state: in a salt it's usually smaller, and in an alloy it also counts how the atoms share the space.", "Our own script averages the atoms' charges, and gives any maximum of the density on a bond between two like atoms of a non-metal or metalloid to those atoms.", "Electrons between the atoms, as in an electride, count as an atom's unless the density has a maximum there.", "The remaining notes are on the crystal's structure and ground state.", "r²SCAN puts the magnetic metals Cr, Fe and Co too low in energy beside many of their compounds, so one that has been made can seem unstable, most of all where that element is among its competing phases.", "r²SCAN can give a metal moments that are too large, or that the real one lacks, and can choose the wrong order."], "structure": {"cell": {"a": 2.984, "c": 14.993}, "sites": [["Cr", "1a", 0, 0, 0], ["Rh", "1d", 0.5, 0.5, 0.5], ["Rh", "2h", 0.5, 0.5, 0.0998], ["Rh", "2h", 0.5, 0.5, 0.3004], ["Zn", "2g", 0, 0, 0.2031], ["Zn", "2g", 0, 0, 0.4006]], "relaxed_in": "r²SCAN", "starting_structure": "a calculated one from the Alexandria database"}, "values": {"mean_charges_e": {"Cr": 0.99, "Rh": -0.56, "Zn": 0.45}, "charges_of_unlike_sites_e": {"Rh1": -0.47, "Rh2": -0.68, "Rh3": -0.48}, "mean_basin_volumes_Å3": {"Cr": 9.7, "Rh": 16.4, "Zn": 10.5}}, "ground_state": {"method": "r²SCAN", "program": "our DFT code", "energy_above_hull_meV_per_atom": 17, "magnetic_order": "antiferromagnetic"}, "run_times": {"this_property": ["Our DFT code, r²SCAN single point with Bader charges (20 atoms, 324 k-points, spin-polarised): 44 s on 16 vCPUs (AMD EPYC)."]}}